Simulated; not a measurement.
{"formula": "Ti4ZnSi7", "space_group": "I-4m2", "property": "plasma frequency and Fermi velocity", "method": {"name": "r²SCAN", "program": "The DFT code and BoltzTraP2 26.3.1", "known_error": "In our tests on 28 metals, its plasma frequencies missed the measured ones by 13% in the median and were mostly too high, most of all in the magnets Fe and FeSn, at 1.7 and 2.6 times the measured."}, "notes": ["BoltzTraP2 interpolated the bands from 828 irreducible k-points. The sums over the Fermi surface are at 300 K, without spin–orbit coupling. The plasma frequency is Drude's, unscreened. All electrons are taken to have one mean free path λ, which isn't calculated. Correlations that make electrons heavier are left out."], "values": {"plasma_frequency_eV": 2.69, "rms_fermi_velocity_1e5_m_per_s": 3.28, "resistivity_times_mean_free_path_1e-16_ohm_m2": 24.1, "lowest_plasma_frequency_eV": 1.67, "highest_plasma_frequency_eV": 3.07, "resistivity_times_mean_free_path_along_best_axis_1e-16_ohm_m2": 18.5, "resistivity_times_mean_free_path_along_worst_axis_1e-16_ohm_m2": 60.5}, "structure": {"cell": {"a": 3.555, "c": 27.226}, "sites": [["Ti", "4e", 0, 0, 0.1772], ["Ti", "4f", 0, 0.5, 0.0769], ["Zn", "2a", 0, 0, 0], ["Si", "2b", 0, 0, 0.5], ["Si", "2c", 0, 0.5, 0.25], ["Si", "2d", 0, 0.5, 0.75], ["Si", "4e", 0, 0, 0.3481], ["Si", "4f", 0, 0.5, 0.5917]], "relaxed_in": "r²SCAN", "starting_structure": "a calculated one, made by putting other elements into a structure from the Materials Project or the Crystallography Open Database and relaxing it with the learned potential PET-OMat"}, "ground_state": {"method": "r²SCAN", "program": "dft", "energy_above_hull_meV_per_atom": 33, "magnetic_order": "none"}, "notes_on_the_results": {"notes": ["The plasma frequency is 3.07 eV in the ab plane and 1.67 along c, with a root mean square of 2.69. On their own k-mesh, these sums have 0.37 states per eV and atom at the Fermi level.", "The resistivity times λ is 18.5 × 10⁻¹⁶ Ω m² in the ab plane and 60.5 along c, with a harmonic mean of 24.1."]}, "run_times": {"this_property": ["r²SCAN single point with band energies (12 atoms, 256 k-points, bands at 63 k-points): 22 s on 4 vCPUs (AMD EPYC).", "r²SCAN single point with band energies, 6 runs (12 atoms, 256 k-points): from 12 s (bands at 132 k-points) to 32 s (bands at 828 k-points) on 16 vCPUs (AMD EPYC), summing to 2.3 min.", "BoltzTraP2, band interpolation and Boltzmann transport, 4 runs (12 atoms): from 2 s (4 bands, 63 irreducible k-points) to 9 s (5 bands, 828 irreducible k-points) on 4 vCPUs (AMD EPYC), summing to 19 s.", "Together these used 40 vCPU-minutes."]}}